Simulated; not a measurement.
{"step": "the O vacancy + H₂ → 2 H on its cations", "site": "a vacancy of O", "place": "1.1 Å into the amorphous Al₂O₃ from interface 2, bixbyite In₂O₃(001) over amorphous Al₂O₃", "stack": "amorphous Al₂O₃ on bixbyite In₂O₃(001)", "series": ["the reactions of one O vacancy (at O167, a vacancy of O) in a stack of amorphous Al₂O₃ on bixbyite In₂O₃(001), by the reagent", "the step the O vacancy + H₂ → 2 H on its cations, at the O vacancy of amorphous Al₂O₃ in a stack of amorphous Al₂O₃ on bixbyite In₂O₃(001), by its depth at interface 2, bixbyite In₂O₃(001) over amorphous Al₂O₃"], "model": "The clean cell has 230 atoms and is 10.2 × 10.2 Å in the plane. It repeats 15 Å of bixbyite In₂O₃ and 12 Å of amorphous Al₂O₃, with no vacuum. The periodic stack has 15 Å of bixbyite In₂O₃(001), at its own lattice, and 12 Å of amorphous Al₂O₃, with two abrupt interfaces and no hydrogen. The glass was melted and quenched between the crystal's faces, with springs to keep the crystal whole, on the learned potential NEP89, and then annealed on the learned potential PET-MAD, while a restraint kept the layers from polarising along the normal. This one was chosen from 8 that r²SCAN relaxed, by their energies, gaps, built-in fields and odd coordinations. r²SCAN aged it by keeping whichever of 140 local disturbances lowered it, and relaxed its atoms and its period. It is one model of many possible local structures. The disorder of so small a cell leaves a built-in field of about 0.5 V/nm in the film, in HSE06, which shifts its levels with depth.", "method": "Plane-wave PAW DFT in our DFT code, with waves that fade out about a cutoff of 510 eV and end at 561, the one k-point (¼, ¼, ¼) and 0.01 eV of Gaussian smearing. A model of springs sketched routes for this step, with its possible partners and the sides from which they meet. A learned potential followed those, and proposed 2 routes. The meta-GGA r²SCAN took a single point at each one's top, and relaxed the ends of each, with all atoms free in a fixed lattice. It ran a climbing-image nudged elastic band of five inner images on 2 of them, and the one with about the lowest top is given, with a preference for the named bonds and for low ends. The values in the screened hybrid HSE06, the double range-separated hybrid HISS, r²SCAN+rVV10 and the GGA RPBE are single points on r²SCAN's structures. The periodic images of each stage's fitted dipole are removed by this study's own model of layered dielectrics. Every functional's start, top and end were solved with a search for lower electronic states. This is one step at one site of one model, and another mechanism can be lower. The energies have no vibrations, tunnelling or temperature.", "known_errors": "Against 10 measured activation energies of H₂'s reaction with dangling bonds and of the H's loss, with zero-point terms, HSE06 was 0.35 eV off on average (16% of their size). That missed our marks, but beat predicting no change between like cases. The others' mean misses were: HISS 0.36 eV (17%), r²SCAN 0.39 eV (18%). At the Si and Ge of a channel, its barriers counted from H₂ in the gas were on average 0.33 eV too low (21%), and its energies to free an H atom 0.48 eV too high (18%). Some of the measured barriers count from H₂ dissolved in the oxide, which could move that first error by 0.1 eV (6%) either way. Those are all in Si, SiGe, SiC or SiO₂, and no other material's, passivant's or step's energy was checked. In 162 cases drawn at random, a wider search from another seed found a top over 0.1 eV lower in r²SCAN for 11, by up to 1.05 eV (65% of its barrier). In 124 cases, VASP's r²SCAN barrier on the same structures differed by 0.01 eV on average (0.9%). A site alone was relaxed once from the clean stack's structure, with no search for lower forms. ", "notes": ["In r²SCAN the program warned that an end may lie above its minimum, which would make the barrier from it too low.", "In r²SCAN an atom over 5 Å away moves by over 0.4 Å between the ends, so the energies may include a change in the stack itself.", "In r²SCAN the path passes a well of at least 0.31 eV, so it is more than one step, and only one of its tops was climbed.", "The hybrids' values are single points on r²SCAN's path.", "In HSE06, HISS, r²SCAN, r²SCAN+rVV10 and RPBE the top has two electrons in the stack's own bands, or on atoms further from the site. Its energy then may depend on this thin cell, so no barrier or reaction energy uses it."], "conventions": "The reaction energy is the end's less the start's. Each is this route's own local minimum, with the reactants or the products side by side, and their lowest form can lie well under it. Atoms keep their numbers in the clean stack, but for added ones and the site's own H, which follow those, and z runs across the layers. Each near atom is given in one periodic image, so a bond may cross the cell's edge. An IAO charge is an atom's charge in our DFT code's intrinsic atomic orbitals.", "bonds_in_r²SCAN": {"broken": ["Al128–O204", "Al133–O196", "Al137–O220", "H231–H232"], "formed": ["In3–H232", "In7–H232", "Al123–H231", "Al133–O230", "Al139–O204", "Al149–H231"]}, "reaction_energy_eV": {"HSE06": -1.3, "HISS": -1.66, "r²SCAN": -1.26, "r²SCAN+rVV10": -1.21, "RPBE": -0.84}, "eV over the neutral site alone and H₂ in the gas": {"start": {"HSE06": 0.74, "HISS": 0.63, "r²SCAN": 0.67, "r²SCAN+rVV10": 0.55, "RPBE": 1.15}, "end": {"HSE06": -0.56, "HISS": -1.02, "r²SCAN": -0.59, "r²SCAN+rVV10": -0.67, "RPBE": 0.31}}, "agreement_of_the_functionals": {"all_give_the_reaction_energy_one_sign": true}, "paths": {"r²SCAN": {"distance_along_it_angstrom": [0.0, 1.33, 2.79, 4.7, 5.94, 7.2, 8.77], "uncorrected_energy_eV": [0.0, 0.0, 0.18, -0.22, -0.27, 0.03, -1.28], "lengths_angstrom": {"In3–H232": [4.03, 3.89, 3.76, 3.36, 3.25, 3.11, 2.02], "In7–H231": [3.94, 4.18, 3.66, 2.73, 2.64, 2.81, 3.02], "In7–H232": [3.29, 3.46, 3.04, 2.58, 2.51, 2.18, 1.79], "Al123–H231": [4.84, 4.59, 3.45, 2.34, 2.4, 2.18, 1.82], "Al128–O204": [1.98, 1.97, 1.96, 1.98, 2.11, 2.72, 2.78], "Al133–O196": [2.13, 2.13, 2.1, 2.13, 2.61, 2.96, 2.94], "Al133–O230": [2.91, 2.9, 2.91, 2.9, 2.48, 2.09, 2.13], "Al137–O220": [2.26, 2.15, 2.15, 2.19, 2.2, 2.21, 2.61], "Al139–O204": [2.37, 2.36, 2.38, 2.33, 2.16, 1.95, 1.94], "Al139–H232": [5.52, 5.4, 4.7, 3.86, 2.91, 3.0, 3.05], "Al149–H231": [2.95, 3.01, 2.19, 1.88, 2.11, 1.85, 1.67], "H231–H232": [0.74, 0.74, 0.75, 0.77, 0.77, 0.8, 2.1]}}}, "hydrogen's_vibrations_in_r²SCAN": {"moving_atoms_with_all_others_held": ["H231", "H232"], "harmonic_modes_per_cm": {"start": [369, 451, 608, 676, 716, 4304], "top": ["288i", 429, 620, 687, 894, 4276], "end": [582, 783, 933, 1125, 1578, 1798]}, "zero_point_energy_to_add_eV": {"barrier": {"H": -0.013, "D": -0.009}, "reverse_barrier": {"H": 0.007, "D": 0.005}, "reaction_energy": {"H": -0.02, "D": -0.014}}}, "electrons_in_HSE06": {"gap of bixbyite In₂O₃, eV": 2.6, "start": {"iao_charges": {"H231": -0.04, "H232": 0.08, "Al149": 1.23, "Al123": 1.22, "Al139": 1.28, "In7": 0.8}, "localised orbitals over the valence edge of bixbyite In₂O₃": [{"eV": 2.89, "spin": "both", "filling": 1.0, "largest_shares": {"In7": 0.3, "Al149": 0.08, "O89": 0.07, "O207": 0.06}}]}, "top": {"iao_charges": {"H231": -0.01, "H232": 0.07, "Al149": 1.32, "Al123": 1.26, "Al139": 1.29, "In7": 1.18}}, "end": {"iao_charges": {"H231": -0.27, "H232": -0.2, "Al149": 1.22, "Al123": 1.21, "Al139": 1.29, "In7": 1.14}, "localised orbitals over the valence edge of bixbyite In₂O₃": [{"eV": 0.93, "spin": "both", "filling": 1.0, "largest_shares": {"H232": 0.28, "O89": 0.16, "H231": 0.09, "O212": 0.05}}]}}, "ends_in_r²SCAN": {"start": [{"atom": "H231", "bonds_angstrom": {"H232": 0.743}}, {"atom": "H232", "bonds_angstrom": {"H231": 0.743}}, {"atom": "Al149", "bonds_angstrom": {"O187": 1.737, "O192": 1.829, "O212": 1.859, "O186": 1.896}, "bond_angles_degrees": [84.0, 89.9, 94.7, 108.9, 111.5, 139.6]}, {"atom": "Al123", "bonds_angstrom": {"O111": 1.798, "O228": 1.829, "O189": 1.843, "O207": 1.9, "O179": 2.053}}, {"atom": "Al139", "bonds_angstrom": {"O109": 1.749, "O212": 1.787, "O175": 1.817, "O179": 1.822}, "bond_angles_degrees": [94.6, 96.7, 103.6, 105.0, 117.1, 131.2]}, {"atom": "In7", "bonds_angstrom": {"O185": 2.281, "O89": 2.286, "O96": 2.328, "O207": 2.36, "O108": 2.426}}], "end": [{"atom": "H231", "bonds_angstrom": {"Al149": 1.668, "Al123": 1.816}, "bond_angles_degrees": [164.1]}, {"atom": "H232", "bonds_angstrom": {"In7": 1.795, "In3": 2.016}, "bond_angles_degrees": [121.7]}, {"atom": "Al149", "bonds_angstrom": {"H231": 1.668, "O187": 1.743, "O192": 1.883, "O212": 1.925, "O186": 1.991}}, {"atom": "Al123", "bonds_angstrom": {"H231": 1.816, "O111": 1.823, "O228": 1.868, "O189": 1.902, "O207": 1.944, "O179": 1.996}}, {"atom": "Al139", "bonds_angstrom": {"O109": 1.82, "O212": 1.823, "O175": 1.848, "O179": 1.888, "O204": 1.939}}, {"atom": "In7", "bonds_angstrom": {"H232": 1.795, "O96": 2.167, "O185": 2.208, "O207": 2.241, "O89": 2.276, "O108": 2.29}}]}, "near_atoms_in_r²SCAN_angstrom": {"start": {"H232": [0.69, 0.49, 0.25], "H231": [1.39, 0.41, 0.01], "O185": [-0.86, 1.07, 1.23], "O192": [1.35, -1.87, 0.59], "Al149": [0.27, -2.19, -0.85], "O111": [-2.21, 0.72, -1.04], "O186": [0.53, -0.89, -2.21], "In7": [-1.91, -0.89, 1.74], "O218": [2.24, 1.46, -1.79], "In2": [0.6, 2.22, 2.11], "Al162": [2.26, -0.29, -2.37], "Al124": [-1.78, 1.52, -2.51], "Al123": [-3.14, -0.81, -1.21], "O212": [-0.73, -3.73, -0.53], "O173": [2.23, 2.81, 0.79], "O89": [-0.67, -1.79, 3.43], "In3": [0.59, -3.05, 2.18], "Al122": [3.2, 1.96, -0.33], "O228": [-2.28, -1.31, -2.73], "Al155": [-0.73, -0.91, -3.5], "O207": [-3.9, -0.55, 0.52], "O187": [1.44, -3.3, -1.49], "O202": [3.86, 0.58, 0.59], "Al137": [2.8, -2.9, -0.35], "O96": [-2.94, 0.54, 3.25], "Al139": [-2.5, -3.92, -0.68], "Al126": [4.63, -0.8, -0.29], "O220": [1.77, -4.45, 0.94], "O179": [-3.8, -2.75, -1.19], "O189": [-4.69, -0.01, -1.81], "O109": [-2.82, -4.19, 1.02], "O108": [-3.52, -2.18, 3.02], "O204": [-2.26, -3.98, -3.04], "Al128": [-3.04, -2.47, -4.04], "O175": [-3.11, 4.6, -1.2], "Al157": [-2.94, 4.34, -2.99], "Al132": [-4.92, -3.68, -2.34], "O230": [1.51, -2.01, -6.27], "Al133": [-1.37, -2.41, -6.3], "O196": [-2.84, -3.71, -5.48]}, "top, those over 0.1 Å from the start": {"H232": [0.0, 0.0, 0.0], "H231": [0.15, -0.01, -0.73], "O185": [-0.96, 1.05, 1.28], "Al149": [0.4, -2.17, -0.99], "O186": [0.66, -1.02, -2.4], "In7": [-2.19, -0.65, 2.01], "O218": [2.22, 1.35, -1.72], "Al162": [2.37, -0.36, -2.4], "Al123": [-3.14, -0.85, -1.32], "O212": [-0.77, -3.5, -0.54], "O89": [-0.75, -1.69, 3.2], "O228": [-2.19, -1.38, -2.74], "Al155": [-0.7, -0.96, -3.62], "O207": [-3.69, -0.85, 0.42], "O187": [1.46, -3.45, -1.45], "O202": [3.98, 0.53, 0.6], "Al137": [2.85, -2.99, -0.32], "O96": [-3.09, 0.72, 3.34], "Al126": [4.72, -0.9, -0.26], "O179": [-3.81, -2.8, -1.3], "O108": [-3.57, -2.06, 3.05]}, "end, those over 0.1 Å from the start": {"H232": [-1.08, -2.14, 1.18], "H231": [-1.39, -1.72, -0.85], "O185": [-0.85, 0.87, 1.22], "Al149": [0.19, -2.25, -0.86], "O111": [-2.15, 0.63, -1.1], "In7": [-2.03, -0.84, 1.98], "O218": [2.19, 1.43, -1.7], "In2": [0.56, 2.12, 2.12], "Al123": [-2.99, -0.97, -1.29], "O212": [-0.59, -3.94, -0.36], "O173": [2.24, 2.71, 0.84], "O89": [-0.72, -1.78, 3.58], "In3": [0.48, -3.03, 2.11], "O228": [-2.36, -1.29, -3.02], "O207": [-3.71, -0.72, 0.5], "O187": [1.46, -3.22, -1.55], "O202": [3.98, 0.55, 0.63], "Al137": [2.82, -2.77, -0.47], "Al139": [-2.35, -4.06, -0.82], "Al126": [4.78, -0.82, -0.29], "O220": [1.69, -4.55, 1.07], "O179": [-3.71, -2.84, -1.29], "O189": [-4.59, -0.07, -1.79], "O204": [-1.95, -4.25, -2.7], "Al128": [-3.14, -2.31, -4.3], "O175": [-3.06, 4.41, -1.11], "Al157": [-2.85, 4.26, -2.89], "O230": [1.24, -2.12, -6.48], "Al133": [-0.89, -2.2, -6.43], "O196": [-2.89, -3.9, -5.11]}}, "other_routes_in_r²SCAN": ["Its top lies 0.01 eV under the given one's, and in it H231–H232 doesn't change as named."], "run_times": ["r²SCAN relaxation in our DFT code (230 atoms): 73 s on 16 vCPUs (AMD EPYC).", "r²SCAN single point with a search for lower states in our DFT code, 5 runs (229 to 231 atoms): 88 to 450 s each on 16 vCPUs (AMD EPYC, Intel Xeon).", "sketches of the reaction's routes from a model of springs: 4 s on 2 vCPUs (AMD EPYC).", "searches for saddles and their ends with a learned potential, and not DFT (231 atoms): 38 s on one shared H100.", "r²SCAN single point in our DFT code, 2 runs (231 atoms): 44 to 51 s each on 16 vCPUs (Intel Xeon).", "r²SCAN relaxation of a reaction's end in our DFT code, 5 runs (229 to 231 atoms): 65 to 118 s each on 16 vCPUs (AMD EPYC, Intel Xeon).", "r²SCAN elastic band in our DFT code, 2 runs (231 atoms): 1,028 to 1,197 s each on 16 vCPUs (Intel Xeon).", "HSE06 single point with a search for lower states in our DFT code, 5 runs (229 to 231 atoms): 25 to 33 s each on one H200.", "HISS single point with a search for lower states in our DFT code, 5 runs (229 to 231 atoms): 42 to 64 s each on one H200.", "RPBE single point with a search for lower states in our DFT code, 5 runs (229 to 231 atoms): 69 to 107 s each on 16 vCPUs (AMD EPYC).", "r²SCAN+rVV10 single point with a search for lower states in our DFT code, 5 runs (229 to 231 atoms): 102 to 315 s each on 16 vCPUs (AMD EPYC, Intel Xeon).", "r²SCAN displacements of hydrogen in our DFT code, 3 runs (231 atoms): 178 to 408 s each on 16 vCPUs (AMD EPYC, Intel Xeon)."]}